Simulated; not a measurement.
{"formula": "Bi2NiMnO6", "space_group": "P2_1/c", "property": "dielectric response", "method": {"name": "r²SCAN+U (U = 2.4 eV on Ni and 1.7 eV on Mn) finite displacements for the vibrations and the Born charges, by forces and Berry phases, and HSE06 perturbation theory for the electronic permittivity, at 0 K, in its magnetic order", "program": "dft", "known_error": "In our tests of this method on magnetic insulators in which HSE06 gave a value, most of them with a U, the electronic permittivity was typically 5% from the measured one (12 crystals, whose mean errors reached 10%), and the static one typically 7% (15, many measured at room temperature, whose mean errors reached 21%)."}, "notes": ["Perturbation theory here doesn't take r²SCAN with spin, so the electronic permittivity is HSE06's, on the same structure.", "The indices and the reflectance, at normal incidence, hold well below the gap and above the vibrations, and the polarisability is by Clausius and Mossotti's relation. A single permittivity is a mean over directions, and the single index and the reflectance follow from the mean electronic permittivity. The principal indices are listed lowest first, and the birefringence is their spread.", "Tensors have x along a and y in the plane of a and b, and a Born tensor is that of the atom at its site's listed position, with a row for each direction of the field. An element's sites are numbered in the structure's order.", "The listed frequencies are harmonic, at Γ and transverse, with each degenerate set given once. Stability away from Γ wasn't calculated.", "The values leave out spin–orbit coupling.", "The remaining notes are on the crystal's structure and ground state.", "In our tests on oxides, the gap in r²SCAN with a U missed measured ones by 0.5 eV on average, and was about as often too wide as too narrow.", "r²SCAN+U can choose the wrong magnetic order, or give one to a crystal that really has none."], "caution": "Some of these results are doubtful; see the notes after them.", "values": {"static_permittivity": 89.0, "electronic_permittivity": 7.32, "ionic_permittivity": 81.7, "refractive_index": 2.71, "principal_refractive_indices": [2.665, 2.698, 2.752], "birefringence": 0.087, "reflectance_below_the_gap": 0.212, "electronic_polarisability_Å3_per_formula_unit": 18.8, "static_permittivity_tensor": [[81.1, 0, 14.5], [0, 46.6, 0], [14.5, 0, 139]], "electronic_permittivity_tensor": [[7.57, 0, 0.05], [0, 7.1, 0], [0.05, 0, 7.29]], "born_charges_e": [{"site": "Bi", "mean": 5.22, "tensor": [[5.38, 0.6, 0.26], [0.21, 5.02, 0.07], [-0.05, 0.31, 5.25]]}, {"site": "Ni", "mean": 2.51, "tensor": [[2.36, 0.1, -0.06], [-0.02, 2.72, 0.22], [0.03, 0.13, 2.45]]}, {"site": "Mn", "mean": 4.0, "tensor": [[4.31, 0.32, -0.18], [0.75, 3.79, -0.39], [0.25, 0.08, 3.9]]}, {"site": "O1", "mean": -2.87, "tensor": [[-3.28, 0.17, 0.06], [0.19, -2.46, 0.08], [0.03, 0.08, -2.87]]}, {"site": "O2", "mean": -2.88, "tensor": [[-2.63, -0.23, -0.7], [-0.28, -3.46, -0.45], [-0.56, -0.45, -2.55]]}, {"site": "O3", "mean": -2.72, "tensor": [[-2.8, 0.61, 0.5], [0.66, -2.35, 0.31], [0.43, 0.38, -3.01]]}], "infrared_active_frequencies_cm-1": [53, 65, 89, 94, 100, 119, 156, 173, 208, 230, 235, 237, 254, 261, 263, 292, 305, 325, 341, 363, 373, 379, 397, 407, 411, 454, 464, 488, 490, 513, 518, 529, 553], "permittivity_that_each_adds": [0.33, 42.2, 0.52, 12.0, 8.32, 9.1, 0.01, 0.08, 0.17, 0.99, 0.21, 0.77, 1.02, 1.21, 0.35, 0.0, 0.19, 0.01, 0.0, 0.0, 0.29, 0.74, 0.39, 0.07, 1.15, 0.13, 0.02, 0.03, 0.48, 0.14, 0.27, 0.46, 0.02], "other_optical_frequencies_cm-1": [50, 70, 74, 92, 110, 140, 205, 208, 245, 254, 285, 301, 322, 356, 381, 387, 415, 466, 467, 486, 489, 566, 591, 609], "highest_polar_longitudinal_frequency_cm-1": 628}, "structure": {"cell": {"a": 5.359, "b": 5.624, "c": 9.371, "beta": 124.77}, "sites": [["Bi", "4e", 0.235, 0.0554, 0.7425], ["Ni", "2a", 0, 0, 0], ["Mn", "2d", 0.5, 0, 0.5], ["O", "4e", 0.1702, 0.1888, 0.4662], ["O", "4e", 0.2586, 0.7198, 0.4525], ["O", "4e", 0.3442, 0.0291, 0.2589]], "relaxed_in": "r²SCAN+U (U = 2.4 eV on Ni and 1.7 eV on Mn)", "starting_structure": "a calculated one from the Materials Project"}, "ground_state": {"method": "r²SCAN+U", "program": "dft", "energy_above_hull_meV_per_atom": 19, "magnetic_order": "ferromagnetic"}, "notes_on_the_results": {"notes": ["Of the 81.7 that the ions add to the mean permittivity, 42.2 comes from the vibration at 65 cm⁻¹ (kinetic energy 49% O, 30% Bi and 13% Mn), 12.0 from that at 94 cm⁻¹ (58% Bi, 25% O and 10% Ni) and 9.10 from that at 119 cm⁻¹ (36% O, 32% Bi, 20% Mn and 13% Ni). The lowest vibration that adds 0.1 or more is at 53 cm⁻¹ (98% Bi), and adds 0.33. The polar vibrations' mean frequency, weighted by what each adds and taken over inverse squares, is 79 cm⁻¹.", "The lowest optical vibration's kinetic energy is 89% Bi and 11% O, and the highest one's 100% O.", "Where the gap without exact exchange is narrow or closed, as it is here, HSE06's electronic permittivity can be far off.", "The structure's symmetry forbids piezoelectricity.", "For comparison, the crystal was relaxed again and calculated wholly in PBEsol, with a U of 3.9 eV on Mn and 6.2 eV on Ni. Its volume there is 0.6% smaller. Its gap on the k-mesh is then 0.65 eV. That gives a mean electronic permittivity of 9.40 and a static one of 77.1, with the lowest vibration at 57 cm⁻¹. That relaxation, and any run in PBEsol with phonons or Berry phases, count in this record's times, but not in its values."]}, "run_times": {"this_property": ["r²SCAN+U finite-difference Γ-point phonons with their ground state, 2 runs (20 atoms, spin-polarised): 10 min (96 k-points) and 36 min (378 k-points) on 16 vCPUs (AMD EPYC).", "r²SCAN+U single point with Berry-phase polarisation, 31 runs (20 atoms, 245 k-points, spin-polarised): 32 to 99 s each on 16 vCPUs (AMD EPYC), summing to 42 min.", "HSE06 single point (20 atoms, 36 k-points, spin-polarised): 54 s on 16 vCPUs (AMD EPYC).", "HSE06 DFPT permittivity and Born charges with their ground state (20 atoms, 36 k-points, further k-points of its own for the field's response, spin-polarised): 7.8 min on 32 vCPUs (AMD EPYC).", "PBEsol+U single point (20 atoms, 36 k-points, spin-polarised): 15 s on 4 vCPUs (AMD EPYC).", "PBEsol+U single point, 2 runs (20 atoms, spin-polarised): 15 s (180 k-points) and 17 s (192 k-points) on 16 vCPUs (AMD EPYC).", "PBEsol+U relaxation (20 atoms, 90 k-points, spin-polarised, 7 steps): 25 s on 16 vCPUs (AMD EPYC).", "PBEsol+U single point with band energies, 2 runs (20 atoms, 180 k-points, spin-polarised): 13 s (bands at 22 k-points) and 31 s (bands at 166 k-points) on 16 vCPUs (AMD EPYC).", "PBEsol+U DFPT Γ-point phonons, permittivity and Born charges with their ground state (20 atoms, 180 k-points, further k-points of its own for the field's response, spin-polarised): 8.6 min on 16 vCPUs (AMD EPYC).", "PBEsol+U DFPT Γ-point phonons with their ground state (20 atoms, 672 k-points, spin-polarised): 52 min on 16 vCPUs (Intel Xeon).", "Together these used 44 vCPU-hours."]}}